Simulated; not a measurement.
{"formula": "BaHgS2", "space_group": "Pmc2_1", "property": "relaxed structure and ground state", "method": {"name": "PBEsol", "program": "dft", "in_general": "The crystal is relaxed with density functional theory in a plane-wave PAW code, using PBEsol, a GGA functional, with spin. DFT starts from a learned potential's guess (PET-MAD or PET-OMat) where that lies near the starting structure, and from the starting structure too where the guess goes far. A few collinear magnetic orders are tried wherever a moment survives, and the relaxation keeps the starting symmetry unless such an order lowers it. All this is at 0 K, for perfectly ordered crystals, without zero-point energy, spin–orbit coupling, a Hubbard U or long-range dispersion forces."}, "values": {"volume_Å3_per_atom": 27.1, "density_g_per_cm3": 6.16, "formation_energy_eV_per_atom": -1.229, "band_gap_eV": 1.13, "least_direct_gap_eV": 1.19, "magnetic_order": "none"}, "structure": {"cell": {"a": 4.195, "b": 14.224, "c": 7.268}, "sites": [["Ba", "2a", 0, 0.1016, 0], ["Ba", "2a", 0, 0.3911, 0.3228], ["Hg", "2b", 0.5, 0.1415, 0.5069], ["Hg", "2b", 0.5, 0.3521, 0.8394], ["S", "2a", 0, 0.224, 0.6177], ["S", "2b", 0.5, 0.0158, 0.2733], ["S", "2b", 0.5, 0.2613, 0.1089], ["S", "2b", 0.5, 0.47, 0.6135]], "relaxed_in": "PBEsol", "starting_structure": "a measured one from the Crystallography Open Database", "before_relaxation": {"space_group": "Pmc2_1", "cell": {"a": 4.217, "b": 14.409, "c": 7.335}, "sites": [["Ba", "2a", 0, 0.102, 0], ["Ba", "2a", 0, 0.391, 0.3233], ["Hg", "2b", 0.5, 0.1409, 0.5019], ["Hg", "2b", 0.5, 0.351, 0.8359], ["S", "2a", 0, 0.222, 0.6129], ["S", "2b", 0.5, 0.0164, 0.2757], ["S", "2b", 0.5, 0.2628, 0.1047], ["S", "2b", 0.5, 0.4682, 0.6138]]}}, "measured": ["Measured at an unlisted temperature: a = 4.217 Å, b = 14.409 Å and c = 7.335 Å (Wu et al., Inorganic Chemistry, 2015; COD 4342638). The relaxed volume is 2.7% smaller. In the measured cell, the relaxed fractional coordinates put every atom within 0.04 Å of its measured place."], "notes_on_the_results": {"notes": ["Relaxed BaHgS₂: space group Pmc2_1, 16 atoms in the primitive cell, 27.10 Å³ per atom, 6.16 g/cm³", "Neighbours: Ba1 has 7 S at 3.14 to 3.28 Å. Ba2 has 7 S (2 at 3.18, 3 at 3.20 and 2 at 3.26 Å). Hg1 has 4 S (1 at 2.47, 2 at 2.53 and 1 at 2.96 Å) [HgS₄, with angles of 84, 98, 112 and 124°; 1 more S at 3.36 Å]. Hg2 has 5 S (2 at 2.35, 2 at 3.21 and 1 at 3.22 Å, the nearest two 168° apart). S1 has 4 Hg (2 at 2.53 and 2 at 3.21 Å, the nearest two 112° apart) and 2 Ba at 3.20 and 3.28 Å. S2 and S4 have 2 Hg (1 at 2.35 to 2.47 and 1 at 2.96 to 3.22 Å) and 4 Ba at 3.14 to 3.26 Å. S3 has 1 Hg at 2.35 Å and 4 Ba (2 at 3.19 and 2 at 3.20 Å). The shortest Hg–Hg distance is 3.85 Å.", "Formation energy: −1.229 eV per atom, from bcc Ba (space group Im-3m), solid Hg (space group R-3m) and orthorhombic S₈ (space group Fddd).", "Magnetism: no moments survive from a start with parallel spins.", "Band gap (PBEsol): 1.13 eV, indirect, from a point near k = (0.06, 0, 0) to the zone-boundary point k = (0, 0.5, 0). At their nearest, the two edges' k-points lie 0.24 Å⁻¹ apart. The least direct gap is 1.19 eV, at the zone-boundary point k = (0, 0.5, 0). Here k is in the reciprocal axes of the conventional cell."]}, "run_times": {"this_calculation": ["PBEsol single point, 2 runs (16 atoms): 17 s (24 k-points, spin-polarised) and 23 s (135 k-points) on 4 vCPUs (AMD EPYC).", "PBEsol relaxation (16 atoms, 24 k-points, 6 steps): 18 s on 4 vCPUs (AMD EPYC).", "PBEsol single point with band energies, 3 runs (16 atoms, 24 k-points): from 11 s (bands at 7 k-points) to 24 s (bands at 46 k-points) on 4 vCPUs (AMD EPYC), summing to 48 s.", "Together these used 7.1 vCPU-minutes."]}}